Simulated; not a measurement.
{"formula": "MoMnPt2", "space_group": "P4/mmm", "property": "optical response and colour of a metal", "method": {"name": "r²SCAN", "program": "dft", "known_error": "In our tests on 21 metals, its reflectance near 633 nm missed the measured one by 4 percentage points in the median, but by 19 to 28 in copper, TiN and AuAl₂, and in an earlier test by 38 in VN."}, "notes": ["The spectrum is that of independent particles, without local fields or spin–orbit coupling. The free electrons' damping isn't calculated, but taken as 0.1 eV. The transitions between bands are smeared by 0.1 eV, and their lifetimes, which would smooth peaks and dips, are left out.", "A reflectance is a flat surface's at normal incidence, and the colour is that of its mirror reflection in daylight. They and ε are means over polarisations. The film is free-standing and has that mean ε, and the sunlight is AM1.5G. The sphere is far smaller than the wavelength, and a value for a range is a mean over photon energy. The dip is the lowest clear local minimum from 390 to 750 nm, and its place is only rough.", "These are the figures of the magnetic order that is given, and can change much with that order. The plasma energy and colour can be far off if the moments are false.", "The lowest plasmon is taken as the first energy at which ε₁ rises through zero with an ε₂ under 2, or under 5 if that zero is sharp. The strongest peak of energy loss can lie far higher. Over 8 eV ε₁ often grazes zero, so the plasmon can be many eV wide, and another zero could have counted. Its energy hasn't been tested against measurement.", "The remaining notes are on the crystal's structure and ground state.", "r²SCAN can give a metal moments that are too large, or that the real one lacks, and can choose the wrong order."], "structure": {"cell": {"a": 2.765, "c": 7.82}, "sites": [["Mo", "1a", 0, 0, 0], ["Mn", "1b", 0, 0, 0.5], ["Pt", "2h", 0.5, 0.5, 0.2537]], "relaxed_in": "r²SCAN", "starting_structure": "a calculated one from the Alexandria database"}, "values": {"unscreened_plasma_energy_of_free_electrons_eV": 3.07, "least_unscreened_plasma_energy_over_polarisations_eV": 2.03, "polarisation_of_plasmon_and_onset": "across c", "lowest_plasmon_eV": 11.89, "interband_onset_eV": null, "reflectance_percent": {"450 nm": 63, "550 nm": 60, "633 nm": 60, "650 nm": 61}, "permittivity_at_633_nm": {"ε1": 4.1, "ε2": 33}, "dip_in_reflectance": {"wavelength_nm": 580, "reflectance_percent": 60}, "interband_ε2": {"0.5 eV": 42, "0.75 eV": 49, "1 eV": 59, "1.25 eV": 56, "1.5 eV": 47, "2 eV": 33, "3 eV": 27, "5 eV": 8.4}, "colour_CIELAB": {"L*": 82, "a*": 1, "b*": -2, "C*": 2}, "sunlight_absorbed_by_an_opaque_piece_percent": 37, "daylight_through_a_10_nm_film_percent": 12, "width_of_hyperbolic_range_eV": 0.0, "absorption_of_a_small_sphere_in_water_um2_per_um3": {"400 to 700 nm": 8.1, "700 to 1350 nm": 2.6}, "mean_interband_ε2_from_800_to_2500_nm": 52}, "ground_state": {"method": "r²SCAN", "program": "dft", "energy_above_hull_meV_per_atom": 40, "magnetic_order": "antiferromagnetic"}, "notes_on_the_results": {"notes": ["The free electrons' plasma energy is 3.07 eV (3.5 across c and 2.0 along c). The plasmon is given for light polarised across c, where the crystal conducts best. That polarisation's ε₁ first rises through zero at 0.37 eV, but with an ε₂ of 50 that is too damped to count as a plasmon. The lowest zero that is sharp, or has little loss, is the plasmon at 11.89 eV.", "Up to 8 eV, the mean ε₂ of the transitions between bands has a local peak of 59 at 1.0 eV. For light polarised across c, the ε₂ of the transitions between bands is already over 1 at 0.3 eV, the lowest energy that is looked at, so no onset is given. A clear window, in which it stays under 1 just above the plasmon, is looked for only where the plasmon lies under 5 eV.", "At 633 nm, depending on the polarisation, it reflects 61% across c and 58% along c, a contrast of 4 points by the unrounded values.", "The absorption of a small sphere of it in water has no strong, clear peak between 0.5 and 5 eV, but rises to 59 μm² per μm³ by 5 eV. The sphere's plasmon needs ε₁ near −3.5 and a small ε₂.", "From 1.63 eV to 1.94 eV, ε₁ is negative for one polarisation and positive for another, and that is the widest of several such stretches. But to count as hyperbolic it has to be larger in size than ε₂ in both, and no such range is 0.05 eV wide. Within that stretch it comes nearest at 1.84 eV, where ε is −1.9 + 37i across c and 9.6 + 34i along c."]}, "run_times": {"this_property": ["r²SCAN single point with independent-particle optics (8 atoms, 810 k-points, 405-point k-mesh for the optics, 144 bands, k·p interpolation between the k-points, spin-polarised): 2.6 min on 4 vCPUs (AMD EPYC)."]}}